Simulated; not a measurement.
{"formula": "Rb2KAlAs2", "space_group": "Ibam", "property": "band gap under pressure", "method": {"name": "r²SCAN+rVV10, from cells of slightly less and more volume with the shape and atoms relaxed, at 0 K", "program": "dft", "known_error": "In our tests of r²SCAN on nine mostly stiff crystals without moments, the gap's dE/d ln V was on average 1.0 eV from the measured one and its dE/dP 7 meV per GPa, though a soft crystal's error per GPa can be many times that."}, "caution": "The crystal's structure or ground state is in some doubt; see the notes after the results.", "structure": {"cell": {"a": 7.636, "b": 15.04, "c": 6.67}, "sites": [["Rb", "8j", 0.231, 0.3225, 0], ["K", "4a", 0, 0, 0.25], ["Al", "4b", 0.5, 0, 0.25], ["As", "8j", 0.1795, 0.5892, 0]], "relaxed_in": "r²SCAN+rVV10", "starting_structure": "a calculated one from the Open Quantum Materials Database"}, "values": {"gap_slope_with_pressure_meV_per_GPa": 189, "gap_slope_with_log_volume_eV": -3.57, "least_direct_gap_slope_with_log_volume_eV": -3.57, "hydrostatic_bulk_modulus_GPa": 18.9}, "ground_state": {"method": "r²SCAN+rVV10", "program": "dft", "energy_above_hull_meV_per_atom": 0, "band_gap_eV": 0.99, "magnetic_order": "none"}, "notes_on_the_results": {"notes": ["With 2% less and more volume (steps of 0.02 in ln V), and the shape and atoms relaxed, the pressure changes by +0.40 and −0.36 GPa, which is a bulk modulus of 18.9 GPa. Each 1% of volume changes a by 0.51%, b by 0.27% and c by 0.22%.", "The r²SCAN+rVV10 gap changes by +73 meV when squeezed and by −69 meV when stretched, so dE/d ln V is −3.57 eV and dE/dP is 188.6 meV per GPa.", "The gap stays direct, so the least direct gap has nearly the same slope.", "The remaining notes are on the crystal's structure and ground state.", "At its size, the gap in r²SCAN+rVV10 is typically 20 to 40% too narrow, by our tests, and can be under half the real one."]}, "run_times": {"this_property": ["r²SCAN+rVV10 relaxation in a fixed cell, 6 runs (12 atoms, 96 k-points): from 5 s (3 steps) to 11 s (1 step) on 16 vCPUs, summing to 48 s.", "r²SCAN+rVV10 single point with band energies (12 atoms, 32 k-points, bands at 25 k-points): 6 s on 4 vCPUs (AMD EPYC).", "r²SCAN+rVV10 single point with band energies, 2 runs (12 atoms, 72 k-points, bands at 25 k-points): 4 to 6 s each on 16 vCPUs.", "Together these used 16 vCPU-minutes."]}}